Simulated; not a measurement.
{"formula": "SrZnV2O7", "space_group": "P2_1/c", "property": "dielectric response", "method": {"name": "r²SCAN perturbation theory, at 0 K", "program": "dft", "known_error": "In our tests against measurements, in r²SCAN, electronic permittivities under 5, in transition metals' compounds, were typically 10% off (4 crystals), and static ones under 20 were 4% off (85, mostly measured at room temperature)."}, "notes": ["The indices and the reflectance, at normal incidence, hold well below the gap and above the vibrations, and the polarisability is by Clausius and Mossotti's relation. A single permittivity is a mean over directions, and the single index and the reflectance follow from the mean electronic permittivity. The principal indices are listed lowest first, and the birefringence is their spread.", "Tensors have x along a and y in the plane of a and b, and a Born tensor is that of the atom at its site's listed position, with a row for each direction of the field. An element's sites are numbered in the structure's order.", "The listed frequencies are harmonic, at Γ and transverse, with each degenerate set given once. Stability away from Γ wasn't calculated.", "The remaining notes are on the crystal's structure and ground state.", "In our tests on thirteen oxides of pentavalent V, the gap in r²SCAN was from 13% narrower than the measured one to 30% wider, and more often wider."], "caution": "Some of these results are doubtful; see the notes after them.", "structure": {"cell": {"a": 7.443, "b": 6.67, "c": 13.38, "beta": 117.52}, "sites": [["Sr", "4e", 0.2281, 0.1494, 0.4766], ["Zn", "4e", 0.2093, 0.1088, 0.7329], ["V", "4e", 0.2177, 0.6553, 0.4614], ["V", "4e", 0.3059, 0.5895, 0.7204], ["O", "4e", 0.0168, 0.6789, 0.9202], ["O", "4e", 0.1696, 0.6978, 0.1938], ["O", "4e", 0.2004, 0.0278, 0.8703], ["O", "4e", 0.2283, 0.0872, 0.2819], ["O", "4e", 0.2541, 0.5068, 0.5805], ["O", "4e", 0.4146, 0.698, 0.9927], ["O", "4e", 0.4416, 0.132, 0.6999]], "relaxed_in": "r²SCAN", "starting_structure": "a calculated one from the Materials Project"}, "values": {"static_permittivity": 10.1, "electronic_permittivity": 3.85, "ionic_permittivity": 6.27, "refractive_index": 1.96, "principal_refractive_indices": [1.932, 1.953, 1.999], "birefringence": 0.067, "reflectance_below_the_gap": 0.105, "electronic_polarisability_Å3_per_formula_unit": 17.1, "static_permittivity_tensor": [[9.05, 0, 0.9], [0, 11.5, 0], [0.9, 0, 9.81]], "electronic_permittivity_tensor": [[3.74, 0, -0.02], [0, 4.0, 0], [-0.02, 0, 3.81]], "born_charges_e": [{"site": "Sr", "mean": 2.8, "tensor": [[2.74, -0.02, 0.07], [-0.1, 3.09, 0.08], [0.03, 0.22, 2.57]]}, {"site": "Zn", "mean": 2.7, "tensor": [[2.57, 0.07, 0.05], [0.06, 3.16, -0.38], [0.12, -0.42, 2.37]]}, {"site": "V1", "mean": 3.73, "tensor": [[3.55, -0.26, -0.22], [-0.04, 3.87, 0.09], [-0.11, -0.68, 3.79]]}, {"site": "V2", "mean": 3.8, "tensor": [[3.61, -0.15, 0.06], [0.33, 3.55, -0.83], [-0.04, 0.03, 4.23]]}, {"site": "O1", "mean": -2.01, "tensor": [[-2.44, -1.12, -0.79], [-0.9, -2.12, -0.48], [-0.72, -0.68, -1.46]]}, {"site": "O2", "mean": -1.78, "tensor": [[-1.44, -1.12, -0.28], [-0.93, -2.71, -0.4], [-0.2, 0, -1.19]]}, {"site": "O3", "mean": -1.91, "tensor": [[-1.2, -0.68, 0.8], [-0.44, -2.45, 1.02], [0.61, 1.13, -2.07]]}, {"site": "O4", "mean": -1.91, "tensor": [[-1.51, 0.91, 0.65], [1.18, -2.71, -0.81], [0.63, -0.81, -1.52]]}, {"site": "O5", "mean": -2.07, "tensor": [[-0.94, -0.09, 0.94], [-0.16, -1.12, 0.54], [1.07, 0.46, -4.14]]}, {"site": "O6", "mean": -1.57, "tensor": [[-2.17, 1.01, -0.34], [0.94, -1.65, 0.21], [-0.31, 0.18, -0.88]]}, {"site": "O7", "mean": -1.79, "tensor": [[-2.76, 0.21, -0.94], [0.21, -0.92, 0.23], [-1.09, 0.3, -1.7]]}], "infrared_active_frequencies_cm-1": [75, 82, 87, 99, 102, 106, 119, 121, 128, 128, 136, 137, 149, 150, 153, 158, 168, 181, 191, 202, 205, 206, 220, 228, 231, 247, 253, 257, 279, 290, 292, 308, 308, 315, 324, 337, 344, 353, 361, 364, 377, 393, 404, 423, 423, 430, 448, 570, 583, 717, 781, 785, 808, 831, 843, 855, 876, 887, 891, 920, 929, 942, 949], "permittivity_that_each_adds": [0.0, 0.06, 0.19, 0.01, 0.11, 0.0, 0.06, 0.07, 0.03, 0.08, 0.61, 0.07, 0.74, 0.07, 0.34, 0.15, 0.02, 0.79, 0.28, 0.04, 0.04, 0.32, 0.18, 0.13, 0.01, 0.02, 0.03, 0.08, 0.05, 0.0, 0.0, 0.03, 0.0, 0.1, 0.02, 0.0, 0.0, 0.0, 0.02, 0.0, 0.02, 0.0, 0.01, 0.09, 0.01, 0.04, 0.0, 0.02, 0.01, 0.49, 0.32, 0.1, 0.06, 0.03, 0.14, 0.04, 0.01, 0.01, 0.0, 0.02, 0.03, 0.05, 0.03], "other_optical_frequencies_cm-1": [65, 72, 84, 92, 95, 96, 102, 104, 105, 114, 120, 127, 129, 133, 140, 145, 148, 164, 168, 175, 184, 192, 194, 199, 211, 215, 218, 223, 233, 246, 271, 272, 291, 304, 312, 312, 318, 344, 348, 359, 362, 368, 373, 374, 408, 409, 412, 413, 430, 442, 580, 582, 712, 741, 804, 810, 828, 843, 866, 877, 882, 887, 913, 936, 961, 964], "highest_polar_longitudinal_frequency_cm-1": 989}, "ground_state": {"method": "r²SCAN", "program": "dft", "energy_above_hull_meV_per_atom": 0, "magnetic_order": "none"}, "notes_on_the_results": {"notes": ["The k-mesh may be coarse for the vibrations. It wasn't refined further, since a small error in their forces would change the static permittivity by under 4%.", "Of the 6.27 that the ions add to the mean permittivity, 0.79 comes from the vibration at 181 cm⁻¹ (kinetic energy 52% O, 29% Zn and 14% V), 0.74 from that at 149 cm⁻¹ (50% O, 28% Zn, 12% Sr and 11% V) and 0.61 from that at 136 cm⁻¹ (66% Sr, 13% O, 11% V and 11% Zn). The lowest vibration that adds 0.1 or more is at 87 cm⁻¹ (52% Zn, 20% O, 16% V and 12% Sr), and adds 0.19. The polar vibrations' mean frequency, weighted by what each adds and taken over inverse squares, is 176 cm⁻¹.", "The lowest optical vibration's kinetic energy is 40% Zn, 25% O, 19% V and 16% Sr, and the highest one's 80% O and 20% V.", "The structure's symmetry forbids piezoelectricity."]}, "run_times": {"this_property": ["r²SCAN DFPT Γ-point phonons, permittivity and Born charges with their ground state (44 atoms, 18 k-points, further k-points of its own for the field's response): 2.6 min on 16 vCPUs (AMD EPYC)."]}}